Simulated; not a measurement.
{"formula": "LiCdPuO5", "space_group": "C2/c", "property": "effective masses", "method": {"name": "r²SCAN without spin–orbit coupling or phonons, as the bare bands' conductivity masses, averaged over each edge's carriers at 300 K", "program": "The DFT code and BoltzTraP2 26.3.1"}, "notes": ["A carrier's mass is the harmonic mean over directions.", "The distance to the next band is the least at one k-point, among the states within 0.1 eV of the edge.", "The moments are held in their order, which a real crystal may have lost at 300 K. Another order, even of nearly the same energy, can halve or double a heavy mass.", "In reality an actinide's 5f bands are much changed by spin–orbit coupling and by correlation, which are left out, so the figures for any edge that is made of them are only a rough guide.", "The remaining notes are on the crystal's structure and ground state.", "A partly filled 5f shell has several states in r²SCAN, and a calculation can end in one that is up to 0.1 eV per atom above the lowest, with another gap and another ranking of the magnetic orders.", "r²SCAN puts the filled 5f levels of plutonium too high and the empty ones too low, so the real gap may be much wider than r²SCAN's, as it was by 1.5 to 2 eV in our tests of three dioxides.", "With spin–orbit coupling a gap in r²SCAN is usually too narrow, so it needn't be nearer the real one than the gap without.", "r²SCAN can choose the wrong magnetic order, or give one to a crystal that really has none."], "caution": "Some of these results are doubtful; see the notes after them.", "values": {"electron_mass_mₑ": 5.2, "electron_masses_by_direction_mₑ": {"along [101]": 2.2, "at 12° from [10−1]": 11, "along b": 36}, "electron_density_of_states_mass_mₑ": 6.6, "effective_density_of_conduction_states_at_300_K_per_cm3": 4.2e+20, "distance_to_the_next_conduction_band_of_its_spin_eV": 0.0, "hole_mass_mₑ": 4.0, "hole_masses_by_direction_mₑ": {"along b": 2.1, "at 4° from c": 4.1, "at 4° from the normal to the bc plane": 21}, "hole_density_of_states_mass_mₑ": 6.3, "effective_density_of_valence_states_at_300_K_per_cm3": 4e+20, "distance_to_the_next_valence_band_of_its_spin_eV": 0.03}, "structure": {"cell": {"a": 6.472, "b": 9.814, "c": 7.659, "beta": 112.05}, "sites": [["Li", "4e", 0, 0.0431, 0.25], ["Cd", "4e", 0, 0.4416, 0.25], ["Pu", "4c", 0.25, 0.25, 0], ["O", "4e", 0, 0.6699, 0.25], ["O", "8f", 0.0321, 0.1792, 0.0713], ["O", "8f", 0.2376, 0.4321, 0.1256]], "relaxed_in": "r²SCAN", "starting_structure": "a calculated one from the Alexandria database"}, "ground_state": {"method": "r²SCAN", "program": "dft", "energy_above_hull_meV_per_atom": 68, "magnetic_order": "antiferromagnetic"}, "notes_on_the_results": {"notes": ["The gap of these bands, 1.54 eV, is well under HSE06's, 2.81, so their edges may be other states than the real ones, or have other shapes.", "The magnetic cell is twice as large as the crystal's primitive cell. That folds the bands, so the next band can be the same one, brought from another wavevector.", "The remaining notes are on the crystal's structure and ground state.", "The ground state's moments on plutonium are the spins alone, without the orbital moments that spin–orbit coupling brings. The real moments on plutonium, and their order, may be quite different, or they may vanish.", "The ground state's band edges weren't searched for again with spin–orbit coupling, so its gap with that may be too wide."], "on_the_method": {"known_error": "We have no test on magnets or on bands as narrow as its electrons' and holes', whose masses depend strongly on the functional, and whose real carriers often hop as small polarons."}}, "run_times": {"this_property": ["r²SCAN single point with band energies, 8 runs (32 atoms, 96 k-points, spin-polarised): from 69 s (bands at 1 k-point) to 7.2 min (bands at 275 k-points) on 16 vCPUs (Intel Xeon), summing to 28 min.", "BoltzTraP2, band interpolation and Boltzmann transport (32 atoms, 32 bands, 550 irreducible k-points): 10 s on 4 vCPUs (AMD EPYC).", "Together these used 7.5 vCPU-hours."]}}